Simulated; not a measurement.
{"formula": "Zr2Cu", "space_group": "I4/mmm", "property": "surface energy and work function", "of": {"face": "(1 1 0)", "termination": "Zr2Cu, with Zr2Cu at 2.27 Å beneath it as cut"}, "method": {"name": "r²SCAN on a slab", "program": "dft", "known_error": "In our r²SCAN tests, work functions were 0.2 eV too low on average and up to 0.7 (37 faces of 16 crystals), and five elements' mean surface energies within 21% of measurement; compounds' are untested."}, "notes": ["The surface stress is rough: in our test on one face of a metal, it went from 0.8 to 1.9 N/m with the mesh and the thickness.", "The cut breaks 23.6 Zr–Zr (3.13 to 3.22 Å), 15.7 Zr–Cu (2.85 Å) and 7.9 Cu–Cu (3.22 Å) bonds per nm², for the two new faces together.", "The slab is bare and stoichiometric. A learned potential (PET-OMat) chose its cut and starting positions, from which r²SCAN relaxed it. A reconstruction may have been missed, and no other thickness was tried."], "caution": "The crystal's structure or ground state is in some doubt; see the notes after the results.", "structure": {"cell": {"a": 3.218, "c": 11.191}, "sites": [["Zr", "4e", 0, 0, 0.3463], ["Cu", "2a", 0, 0, 0]], "relaxed_in": "r²SCAN", "starting_structure": "a measured one from the Crystallography Open Database", "slab": {"atoms": 21, "thickness_A": 15.9, "surface_cell": {"a": 4.55, "b": 6.04, "gamma": 112.1}}}, "values": {"surface_energy_J_per_m2": 1.86, "work_function_eV": 3.84, "tensile_surface_stress_averaged_over_directions_N_per_m": 1.7, "outer_atoms_move_out_from_slab_middle_A": {"Cu": -0.17, "Zr": -0.07}}, "ground_state": {"method": "r²SCAN", "program": "dft", "energy_above_hull_meV_per_atom": 0, "magnetic_order": "none"}, "notes_on_the_results": {"notes": ["The remaining notes are on the crystal's structure and ground state.", "Learned potentials relaxed some other structures of this formula and put them higher, and DFT didn't calculate them, so one may still be lower."]}, "run_times": {"this_property": ["The learned potential PET-OMat, first guess at the structure, which DFT may not use (3 atoms): 8 s on 4 vCPUs (AMD EPYC).", "The learned potential PET-OMat, screening and relaxations of candidate slabs, 3 runs (at most 112 atoms): from 26 s (1 face) to 75 s (13 faces) on 16 vCPUs, summing to 2.1 min.", "r²SCAN relaxation in a fixed cell, 5 runs (cell with vacuum): from 13 s (9 atoms, 144 k-points, 5 steps) to 86 s (30 atoms, 48 k-points, 9 steps) on 16 vCPUs (AMD EPYC), summing to 3.5 min.", "r²SCAN single point, 5 runs: from 27 s (6 atoms, 1,836 k-points) to 59 s (15 atoms, 153 k-points, cell with vacuum) on 16 vCPUs (AMD EPYC), summing to 3.3 min.", "r²SCAN single point, 5 runs: from 27 s (3 atoms, 3,468 k-points) to 47 s (3 atoms, 3,213 k-points) on 4 vCPUs (AMD EPYC), summing to 3.1 min.", "Together these used 2.6 vCPU-hours.", "These runs were for 5 cuts of its faces together."]}}